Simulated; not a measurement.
{"formula": "W3Mn3C", "space_group": "Fd-3m", "property": "Bader charges", "method": {"name": "r²SCAN, with Bader's analysis of the density", "program": "our DFT code", "known_error": "In our tests on over 100 crystals, our DFT code's and VASP's mean charges of an element differed by 0.01 e in the median, and by about 0.3 e at most, in perchlorates, where our DFT code's match a calculation with all the electrons."}, "notes": ["Sites are numbered by element in the order of the structure's list, and are given only where an element's atoms differ by 0.05 e or more.", "A Bader charge is not an oxidation state: in a salt it's usually smaller, and in an alloy it also counts how the atoms share the space.", "Our own script averages the atoms' charges, and gives any maximum of the density on a bond between two like atoms of a non-metal or metalloid to those atoms.", "Electrons between the atoms, as in an electride, count as an atom's unless the density has a maximum there.", "The values leave out spin–orbit coupling.", "The remaining notes are on the crystal's structure and ground state.", "r²SCAN can give a metal moments that are too large, or that the real one lacks, and can choose the wrong order."], "structure": {"origin_choice": 2, "cell": {"a": 11.264}, "sites": [["W", "48f", 0.4353, 0.125, 0.125], ["Mn", "16c", 0, 0, 0], ["Mn", "32e", 0.2079, 0.2079, 0.2079], ["C", "16d", 0.5, 0.5, 0.5]], "relaxed_in": "r²SCAN", "starting_structure": "a calculated one from the Materials Project"}, "values": {"mean_charges_e": {"W": 0.54, "Mn": 0.07, "C": -1.81}, "charges_of_unlike_sites_e": {"Mn1": -0.05, "Mn2": 0.13}, "mean_basin_volumes_Å3": {"W": 15.2, "Mn": 11.4, "C": 9.3}}, "ground_state": {"method": "r²SCAN", "program": "our DFT code", "energy_above_hull_meV_per_atom": 68, "magnetic_order": "ferrimagnetic"}, "run_times": {"this_property": ["Our DFT code, r²SCAN single point with Bader charges (28 atoms, 7×7×7 k-mesh, spin-polarised): 78 s on 16 vCPUs (AMD EPYC)."]}}